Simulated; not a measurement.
{"formula": "BaPr2Sc2O7", "space_group": "P4_2/mnm", "property": "point defect", "of": {"defect": "N on O's site", "site": ["O", "8j", 0.3087, 0.3087, 0.2918]}, "method": {"name": "DD-RSH-CAM supercell at one k-point, with the atoms held where r²SCAN left them after a search in PBEsol, and corrected for its size", "program": "VASP 6.6.1, with our DFT code for the band gap and the permittivities, and pydefect 0.10.1 for the correction", "known_error": "Four deep acceptors' levels were 0.4 to 1.2 eV deeper than measured."}, "notes": ["Charges from +3 to −1 were calculated, in a supercell of 192 atoms whose images lie 11.6 Å apart. There, at one mean-value k-point, away from Γ, VASP relaxed 21 defect structures with PBEsol, and then, with r²SCAN, the best at each charge that the defect held. A relaxation stops, often at its first step in the second functional, once it is predicted to gain under 4 meV more in the first or 8 meV in the second, and that gain is counted. One that runs out of steps may have up to 50 meV left. The size correction (after Kumagai and Oba) uses a static permittivity of 21. Of three sites it is on the one that is lowest at a charge of −1, by 0.02 and 0.20 eV in PBEsol. Its other charges were started only there, and on another site its levels may differ. Of the five sites that O has, only three were calculated.", "VASP then ran DD-RSH-CAM on five of the defect's structures and on the perfect cell, with the atoms held. Those are the states that were stable in r²SCAN or might become so, and the hybrid hasn't tested any other charge. The valence-band top is the perfect cell's highest level, moved by r²SCAN's step from its k-point to the true top, and the gap of 6.4 eV is DD-RSH-CAM's by our DFT code. The 4f electrons of Pr are held in the core, so any band edge, level or trapping that they would bring is left out. DD-RSH-CAM's share of exact exchange falls from 100% at short range to 23% at long range, which is the inverse of the crystal's electronic permittivity, and is half way between at 0.3 Å.", "A real Pr ion may take a hole itself, and turn tetravalent, so a state or level that has holes on other atoms may not be real.", "In our tests on nine oxides of Zn, Cd or main-group metals, DD-RSH-CAM's gap was always wider than the measured one, by 0.7 eV on average. So this gap may be too wide, and levels may lie nearer one edge or both than is given.", "The remaining notes are on the crystal's structure and ground state.", "Pr is calculated as trivalent, with its 4f electrons held in the core, so their moment and levels are left out. Its PAW file is pslibrary's, regenerated with an added f projector that was set by agreement with VASP.", "Pr's filled 4f level can really lie above the anions' bands, and narrow the gap greatly.", "The gap in r²SCAN is usually too narrow, unless a real 4f level lies inside it."], "caution": "Some of these results are doubtful; see the notes after them.", "values": {"host_band_gap_eV": 6.4, "stable_charges": null, "transition_levels": [{"charges": "+3/+2", "above_valence_band_eV": 2.05, "below_conduction_band_eV": 4.35}, {"charges": "+2/0", "above_valence_band_eV": null, "below_conduction_band_eV": null}, {"charges": "0/-1", "above_valence_band_eV": 3.04, "below_conduction_band_eV": 3.36}]}, "structure": {"cell": {"a": 5.812, "c": 20.51}, "sites": [["Ba", "4f", 0.2408, 0.2408, 0], ["Pr", "8j", 0.2278, 0.2278, 0.1836], ["Sc", "8j", 0.2436, 0.2436, 0.3996], ["O", "4e", 0, 0, 0.0939], ["O", "4e", 0, 0, 0.3736], ["O", "4g", 0.283, 0.717, 0], ["O", "8h", 0, 0.5, 0.1116], ["O", "8j", 0.3087, 0.3087, 0.2918]], "relaxed_in": "r²SCAN", "starting_structure": "a calculated one from the Materials Project"}, "ground_state": {"method": "r²SCAN", "program": "our DFT code", "energy_above_hull_meV_per_atom": 0, "magnetic_order_without_4f_moments": "none"}, "notes_on_the_results": {"notes": ["At a charge of +1 it was run only without spin, between two states that have spin. So a lower state there may have been missed, and the level that skips it isn't settled.", "As the Fermi level rises through the gap, the defect's charge seems to go from +3 to +2, then 0, then −1. (+3/+2) lies 2.05 eV above the valence-band top and 4.35 eV below the conduction-band bottom. (+2/0) isn't settled, and came out 2.33 eV above the valence-band top and 4.07 eV below the conduction-band bottom. It takes more than one electron at once, but there the charge +1 lies 0.04 eV higher, so near that a negative U isn't shown. (0/−1) lies 3.04 eV above the valence-band top and 3.36 eV below the conduction-band bottom.", "Counting from the valence-band top, the study from r²SCAN's energies, in HSE06's gap of 5.2 eV, has (+3/+2) at 1.06 eV; (+2/+1) at 1.41 eV; (+1/0) at 1.48 eV; (0/−1) at 2.15 eV. That puts (+3/+2) 4.12 eV, (+2/+1) 3.77 eV, (+1/0) 3.70 eV and (0/−1) 3.02 eV below HSE06's conduction-band bottom.", "At a charge of −1, it has 1 Sc at 2.19 Å and 3 Pr at 2.29 to 2.47 Å, where O had 1 Sc at 2.27 Å and 3 Pr at 2.32 to 2.50 Å. At a charge of 0, with one unpaired electron and 82% of the atoms' spin on one N, it has 1 Sc at 2.32 Å and 3 Pr at 2.39 to 2.59 Å, where O had 1 Sc at 2.27 Å and 3 Pr at 2.32 to 2.50 Å. At a charge of +2, with one unpaired electron and 71% of the atoms' spin on one N, it has 1 O at 1.41 Å, 1 Sc at 2.43 Å and 1 Pr at 2.54 Å, where O had 1 Sc at 2.27 Å and 3 Pr at 2.32 to 2.50 Å (of which 2 Pr are now 2.65 to 3.80 Å away), and lies 1.2 Å off the site. At a charge of +3, with two unpaired electrons and 63% of the atoms' spin on one N, it has 1 O at 1.30 Å and 1 Pr at 2.67 Å, where O had 1 Sc at 2.27 Å and 3 Pr at 2.32 to 2.50 Å (of which 2 Pr are now 2.70 to 3.71 Å away and 1 Sc is now 2.49 Å away), and lies 1.1 Å off the site, and one O atom has moved 0.9 Å towards the defect's site.", "At a charge of +3, DD-RSH-CAM leaves a force of 1.8 eV/Å, net of any in the perfect cell, on an atom, so that state might gain up to some tenths of an eV by relaxing.", "No charge more positive than +3 was calculated, though it may reach one, so a level may be missing. Each charge's spin was chosen at a k-point that splits degenerate levels, and in PBEsol unless another came close there, so a higher one may be the true one. Only the nearest neighbours are listed, so longer bonds may be left out."]}, "run_times": {"this_property": ["Our DFT code, r²SCAN DFPT permittivity and Born charges with their ground state (48 atoms, 16 k-points, 16-point k-mesh for the field's response in a reduced basis): 8.1 min on 16 vCPUs (Intel Xeon).", "Our DFT code, RPA@r²SCAN dielectric matrix at one q-point with its ground state (48 atoms, 2 k-points, 2,890 empty bands, 100 eV screening cutoff): 4.2 min on 16 vCPUs (Intel Xeon).", "Our DFT code, DD-RSH-CAM single point (48 atoms, 16 k-points): 4.9 min on 32 vCPUs (Intel Xeon).", "Our DFT code, DD-RSH-CAM's screened stand-in single point with band energies (48 atoms, 16 k-points, bands at 1 k-point): 7.3 min on 32 vCPUs (Intel Xeon).", "Our DFT code, r²SCAN single point (48 atoms, 16 k-points): 26 s on 4 vCPUs (AMD EPYC).", "Our DFT code, HSE06 single point with band energies (48 atoms, 16 k-points, bands at 1 k-point): 3.0 min on 32 vCPUs (Intel Xeon).", "Our DFT code, r²SCAN single point with band energies (48 atoms, 36 k-points, bands at 4 k-points): 16 s on 16 vCPUs (AMD EPYC).", "Our DFT code, r²SCAN DFPT Γ-point phonons, permittivity and Born charges with their ground state (48 atoms, 16 k-points, 16-point k-mesh for the field's response in a reduced basis): 40 min on 16 vCPUs (AMD EPYC).", "pydefect, finite-size charge corrections, 26 runs: 2 to 5 s each on 4 vCPUs, summing to 90 s.", "Its runs, timed or not, include those on the perfect crystal, and the semilocal search for the defect's structures."]}}